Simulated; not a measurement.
{"formula": "Fe2GaSi", "space_group": "P4/mmm", "property": "magnetic ground state among collinear orders", "method": {"name": "r²SCAN", "program": "dft", "known_error": "On metals of V to Ni other than oxides and halides in our tests, it told rightly whether a magnet has a net moment or is an antiferromagnet in 82 of 96, made strong magnets' net moments 14% too large on average, and gave moments to 13 of 22 that have no magnetic order. Its competing phases and elements may have used one too. Put on one zero, their energies agreed within 0.13 meV per atom in nine of ten, but about one magnetic run in fifty ended in another state."}, "notes": ["The moments are spins alone, and a site's is that within a sphere whose radius is about 0.4 of its atom's shortest bond.", "Moments that are too large can reverse the polarisation's sign, as they do in iron.", "r²SCAN puts the magnetic metals Cr, Fe and Co too low in energy beside many of their compounds, so one that has been made can seem unstable, most of all where that element is among its competing phases.", "In our tests r²SCAN made most magnetic metals' net moments too large, a few by over half. A weak moment can be several times too large, and even a large one may not be real."], "caution": "Some of these results are doubtful; see the notes after them.", "values": {"magnetic_order": "ferromagnetic", "kind_of_order_is_decided_in_this_method": false, "net_moment_μB_per_formula_unit": 0.27, "magnetisation_T": 0.073, "site_moments_μB": {"Fe": 0.15}, "spin_polarisation_at_fermi_level_percent": -58, "list_of_orders": [{"order": "parallel spins", "energy_meV_per_magnetic_atom": 0}, {"order": "spins opposed in none of the Fe–Fe pairs at 2.64 Å and all at 3.02 Å", "energy_meV_per_magnetic_atom": 1.4}, {"order": "spins opposed in all of the Fe–Fe pairs at 2.64 Å and all at 3.02 Å", "energy_meV_per_magnetic_atom": 2.5}, {"order": "no moments", "energy_meV_per_magnetic_atom": 2.5}]}, "structure": {"cell": {"a": 2.771, "c": 5.665}, "sites": [["Fe", "2g", 0, 0, 0.2667], ["Ga", "1c", 0.5, 0.5, 0], ["Si", "1d", 0.5, 0.5, 0.5]], "relaxed_in": "r²SCAN", "starting_structure": "a calculated one from the Alexandria database"}, "ground_state": {"method": "r²SCAN", "program": "dft", "energy_above_hull_meV_per_atom": 141}, "notes_on_the_results": {"notes": ["By their coarse meshes of k-points, the list's energies can be several meV off.", "The polarisation is averaged over about 0.1 eV, and is negative since it favours the minority spin.", "The magnetic order is undecided, since the lowest states are too close to rank with confidence. The values are for one of them. DFT often gives a metal weak moments that the real one lacks, so this one's may not be real.", "This is the lowest state found from 18 collinear starts. The list's distances and energies, per Fe, are from rougher runs with fewer k-points, on the structure relaxed from parallel spins. With the two compared states relaxed and with the full k-points, the best other state lies 1.6 meV per Fe higher. An order that turns over less often, as with two layers up and two down, lies closer to parallel spins, at +1.0 meV per Fe with the full k-points, but isn't counted as the best other state."]}}